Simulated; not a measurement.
{"formula": "EuB4O7", "space_group": "Pmn2_1", "property": "surface energy and band edges", "of": {"face": "(1 0 0)", "terminations": ["EuO, with B at 1.30 Å beneath it as cut", "B, with 2 O at 0.18 Å beneath it as cut"]}, "method": {"name": "r²SCAN on a slab, with HSE06 for the band edges that are marked so", "program": "dft"}, "notes": ["The cut breaks 26.6 Eu–O (2.54 to 3.06 Å) and 5.3 B–O (1.45 Å) bonds per nm², besides 5.3 Eu–O (3.21 Å) contacts, for the two new faces together.", "The slab's two sides differ, so its energy and stress are their means, and any pair of numbers is in the order of the terminations.", "The slab is bare and stoichiometric. A learned potential (PET-OMat) chose its cut and starting positions, from which r²SCAN relaxed it, with its middle held.", "The remaining notes are on the crystal's structure and ground state.", "r²SCAN can make the volume of a compound of divalent Eu 5% too small.", "r²SCAN puts europium's filled 4f states too high, so the real gap may be much wider than r²SCAN's.", "r²SCAN can choose the wrong magnetic order, or give one to a crystal that really has none."], "caution": "Some of these results are doubtful; see the notes after them.", "structure": {"cell": {"a": 10.723, "b": 4.43, "c": 4.237}, "sites": [["Eu", "2a", 0, 0.2101, 0], ["B", "4b", 0.1216, 0.6739, 0.4721], ["B", "4b", 0.2489, 0.822, 0.9969], ["O", "2a", 0, 0.7723, 0.5786], ["O", "4b", 0.1355, 0.7264, 0.1361], ["O", "4b", 0.1415, 0.3572, 0.544], ["O", "4b", 0.2222, 0.8681, 0.64]], "relaxed_in": "r²SCAN", "starting_structure": "a measured one from the Crystallography Open Database", "slab": {"atoms": 48, "thickness_A": 21.4, "surface_cell": {"a": 4.24, "b": 4.43, "gamma": 90.0}}}, "values": {"mean_surface_energy_J_per_m2": null, "ionisation_energy_eV": null, "electron_affinity_eV": null}, "ground_state": {"method": "r²SCAN", "program": "dft", "energy_above_hull_meV_per_atom": 0, "magnetic_order": "ferromagnetic", "kind_of_order_is_decided_in_this_method": false}, "notes_on_the_results": {"notes": ["Those differ slightly, which adds to the error of any difference between the runs, and can by itself fail a check.", "The slab, or the cell that it's set against, may not have kept the crystal's state of spins and orbitals, since the slab has under a quarter of that cell's gap. So its figures are unreliable, and none is given as a value.", "The remaining notes are on the crystal's structure and ground state.", "Going by its formulas, the lowest mixture of competing phases holds more trivalent Eu than the crystal does. r²SCAN binds that ion too weakly, and so puts the crystal too low against that mixture.", "The magnetic order is undecided, since the lowest states are too close to rank with confidence.", "The gap depends on the order: in r²SCAN and on the same k-points, another state, with opposed spins and no net moment, has a gap that is 0.21 eV wider."], "on_the_method": {"known_error": "None applies, since it gives no value."}}, "run_times": {"this_property": ["The learned potential PET-OMat, first guess at the structure, which DFT may not use (24 atoms): 9 s on 4 vCPUs (Intel Xeon).", "The learned potential PET-OMat, screening and relaxations of candidate slabs, 4 runs: from 1.9 min (at most 96 atoms, 1 face) to 11 min (at most 96 atoms, 12 faces) on 16 vCPUs (AMD EPYC), summing to 19 min.", "r²SCAN relaxation in a fixed cell, 7 runs (spin-polarised, cell with vacuum): from 47 s (48 atoms, 8 k-points, 6 steps) to 7.6 min (96 atoms, 45 k-points, 7 steps) on 16 vCPUs (AMD EPYC), summing to 19 min.", "r²SCAN single point, 13 runs (spin-polarised): from 17 s (24 atoms, 168 k-points) to 9.8 min (96 atoms, 91 k-points, cell with vacuum) on 16 vCPUs (AMD EPYC), summing to 26 min.", "r²SCAN single point (24 atoms, 75 k-points, spin-polarised): 30 s on 4 vCPUs (AMD EPYC).", "r²SCAN single point with band energies, 3 runs (spin-polarised, cell with vacuum): from 5.5 min (120 atoms, 21 k-points, bands at 21 k-points) to 13 min (96 atoms, 91 k-points, bands at 35 k-points) on 16 vCPUs, summing to 30 min.", "r²SCAN single point with band energies (24 atoms, 36 k-points, bands at 1 k-point, spin-polarised): 27 s on 4 vCPUs (AMD EPYC).", "HSE06 single point, 5 runs (spin-polarised): from 36 s (24 atoms, 36 k-points) to 6.1 min (72 atoms, 8 k-points, cell with vacuum) on 16 vCPUs (AMD EPYC), summing to 17 min.", "r²SCAN single point, 5 runs (spin-polarised, cell with vacuum): from 39 s (24 atoms, 25 k-points) to 24 min (48 atoms, 169 k-points) on 16 vCPUs (AMD EPYC), summing to 59 min.", "r²SCAN relaxation in a fixed cell, 3 runs (spin-polarised, cell with vacuum): from 4.0 min (24 atoms, 81 k-points, 3 steps) to 20 min (48 atoms, 81 k-points, 6 steps) on 16 vCPUs (AMD EPYC), summing to 28 min.", "r²SCAN single point with band energies (48 atoms, 169 k-points, bands at 56 k-points, spin-polarised, cell with vacuum): 25 min on 16 vCPUs (AMD EPYC).", "Together these used 59 vCPU-hours.", "These runs were for 4 cuts of its faces together."]}}